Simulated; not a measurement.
{"formula": "TaMnP", "space_group": "Pnma", "property": "magnetocrystalline anisotropy and orbital moments", "method": {"name": "r²SCAN with spin–orbit coupling, in the projected form, by second variation, summed by tetrahedra, without the spins' canting", "program": "dft", "known_error": "On 20 ferromagnetic metals in our tests, given their measured structures and orders, it had the measured easy direction for 16 and the anisotropy constant within a factor of two for 10, but another order can reverse its sign. r²SCAN has no unique form for spins that can tilt. On 60 random magnets with small cells, in the DFT code but with smearing, older PAW data and coarser k-meshes, the spin–orbit part in its multicollinear form, which we trust less, differed from the projected form's by a median of 21%, and had the other sign for 6."}, "notes": ["With so heavy an element, second variation can be a third off a self-consistent result.", "The anisotropy is for 0 K, and includes the dipolar energy. We haven't tested the orbital moments against measurements.", "The remaining notes are on the crystal's structure and ground state.", "r²SCAN can give a metal moments that are too large, or that the real one lacks, and can choose the wrong order."], "structure": {"cell": {"a": 6.187, "b": 3.489, "c": 7.36}, "sites": [["Ta", "4c", 0.033, 0.25, 0.1664], ["Mn", "4c", 0.1399, 0.25, 0.5614], ["P", "4c", 0.2676, 0.25, 0.8673]], "relaxed_in": "r²SCAN", "starting_structure": "a calculated one from the Materials Project"}, "values": {"anisotropy_constant_MJ_per_m3": 0.38, "anisotropy_energy_meV_per_magnetic_atom": 0.095, "easy_axis": "c", "hard_axis": "b", "direction_is_clear_of_the_k_point_error": true, "orbital_moments_μB": {"spins along c": {"Ta": 0.005, "Mn": 0.074, "P": 0.002}, "spins along a": {"Ta": -0.006, "Mn": 0.077, "P": 0.001}}}, "ground_state": {"method": "r²SCAN", "program": "dft", "energy_above_hull_meV_per_atom": 0, "magnetic_order": "antiferromagnetic"}, "notes_on_the_results": {"notes": ["In the calculated order, spins are parallel out to 3.49 Å, and opposed in all of the Mn–Mn pairs at 4.16 Å and in all at 4.29 Å. The real crystal's pattern can be another.", "Spin–orbit coupling is added to the collinear state by second variation. In r²SCAN the spin moments within atomic spheres are Mn ±2.32 μB.", "The easiest direction is c. Spins along a cost 0.095 meV per magnetic atom more, and along b, the hardest, 0.099. The barrier between the first two is K = 0.384 MJ/m³, to within about 0.062 from the k-points and how they are summed.", "In meV per magnetic atom, the energy along a less that along c is made of +0.102 from spin–orbit coupling in second variation with smearing, +0.031 from removing the smearing and −0.038 from the dipolar fields between the atoms (without a sample's shape). Half the change in each element's spin–orbit energy is Ta +0.055, Mn −0.011, P −0.001. That splits what two elements cause together equally between them, and would add up to the first part if second order were exact. Here the shares add up to +0.043, which is far from it, so they are at best a rough guide to which element causes the anisotropy.", "Orbital moments are means over a site's atoms, projected on orthogonalised (Löwdin) atomic orbitals, in second variation, and positive where parallel to the atom's spin.", "The dipolar part is summed over the spin density of the run without spin–orbit coupling. It leaves out each atom's field on itself, taking an atom to be all the points that lie nearest to it.", "In its projected form, r²SCAN sees the spin density only along the direction that is being tested, so a tilt of the spins away from that direction has no exchange field. Symmetry lets the spins cant when they lie along some of these directions. The projected form leaves out the energy of that canting, which can exceed the whole anisotropy, and reverse its sign.", "By the DFT code's own check, second variation's spin–orbit part may be off even in sign, through terms of higher order in the coupling or too coarse a k-mesh.", "The finest k-mesh has 7,290 points. The directions' energies are summed on it by tetrahedra, which have no smearing but converge more slowly with the k-mesh. The density, the spin and orbital moments and the elements' shares have a Gaussian smearing of 0.1 eV. The PAW data and the cutoff, of 528 eV, are the defaults of the DFT code."]}, "run_times": {"this_property": ["r²SCAN single point (12 atoms, 270 k-points, spin-polarised): 32 s on 8 vCPUs (Intel Xeon).", "NumPy and SciPy, dipolar sum over the spin density: 6 s on 8 vCPUs (Intel Xeon).", "r²SCAN single point with force-theorem magnetic anisotropy, continued from the converged state, 2 runs (12 atoms, 270 k-points, spin-polarised): 5.7 min (2,160-point k-mesh for the non-self-consistent bands) and 15 min (7,290-point k-mesh for the non-self-consistent bands) on 8 vCPUs (Intel Xeon).", "Together these used 2.8 vCPU-hours."]}}